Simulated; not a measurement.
{"formula": "TiAu3Al2", "space_group": "P6_3/mmc", "property": "electric field gradients and quadrupole couplings", "method": {"name": "r²SCAN", "program": "dft", "known_error": "These runs use the DFT code's usual PAW data, as the ground state did."}, "notes": ["The gradients are for atoms at rest. Vzz is the tensor's principal value of largest size. A coupling is the size of eQVzz/h, for the isotope's tabulated quadrupole moment Q (Stone, IAEA, INDC(NDS)-0833, 2021). A site's number counts its element's sites in the structure's order.", "Spin–orbit coupling is left out, which can move the gradients at and beside Au. In our tests it moved some heavy elements' by next to nothing, and Bi's in Bi₂Se₃ by over half.", "The gradients are those of the magnetic state, whose order, uneven filling of the orbitals or slight distortion can give a site a gradient or an asymmetry that the structure's symmetry forbids. Where it makes a site's atoms differ, the largest is given. An NQR line leaves out the hyperfine field of that order, which would split it.", "The remaining notes are on the crystal's structure and ground state.", "r²SCAN can give a metal moments that are too large, or that the real one lacks, and can choose the wrong order."], "caution": "Some of these results are doubtful; see the notes after them.", "values": {"sites": {"Ti": {"Vzz_1e21_V_per_m2": -2.15, "asymmetry": 0.11, "isotope": "49Ti", "quadrupole_coupling_size_MHz": 12.8, "highest_NQR_line_MHz": 2.75}, "Au1": {"Vzz_1e21_V_per_m2": -13.1, "asymmetry": 0.09, "Vzz_axis": "along c (towards a neighbouring Ti)", "isotope": "197Au", "quadrupole_coupling_size_MHz": 174, "highest_NQR_line_MHz": 87.0}, "Au2": {"Vzz_1e21_V_per_m2": 6.27, "asymmetry": 0.05, "Vzz_axis": "along c (along its bonds to Al and Au)", "isotope": "197Au", "quadrupole_coupling_size_MHz": 82.9, "highest_NQR_line_MHz": 41.5}, "Al": {"Vzz_1e21_V_per_m2": 2.38, "asymmetry": 0.04, "isotope": "27Al", "quadrupole_coupling_size_MHz": 8.45, "highest_NQR_line_MHz": 2.53}}}, "structure": {"cell": {"a": 4.391, "c": 12.014}, "sites": [["Ti", "2b", 0, 0, 0.25], ["Au", "2a", 0, 0, 0], ["Au", "4f", "1/3", "2/3", 0.1339], ["Al", "4f", "1/3", "2/3", 0.5997]], "relaxed_in": "r²SCAN", "starting_structure": "a calculated one from the Alexandria database"}, "ground_state": {"method": "r²SCAN", "program": "dft", "energy_above_hull_meV_per_atom": 88, "magnetic_order": "antiferromagnetic"}, "notes_on_the_results": {"notes": ["By Löwdin's projections in the DFT code, Au1's d orbitals hold 9.62 electrons, and dxy + dx²−y² − (dxz + dyz)/2 − dz² is 0.00, with z along the axis of Vzz; Au2's d orbitals hold 9.59 electrons, and dxy + dx²−y² − (dxz + dyz)/2 − dz² is −0.03, with z along the axis of Vzz. These counts move charge from anions to cations, so they compare only between sites with like neighbours, and to about 0.03 electron. A positive imbalance makes Vzz more positive, but uneven p orbitals, which aren't counted, often outweigh it.", "The gradient at Au1 and Au2 is less sure than the known error says. Those of linear gold(I) were 11 to 38% too small, and those of square-planar gold(III) up to 1.9 mm/s off, most of all where the measured one is near zero.", "At Ti and Al, a coarser mesh of k-points may change the gradient by up to a quarter, or by 0.04 × 10²¹ V/m² where it is small."]}, "run_times": {"this_property": ["r²SCAN single point with electric field gradients (24 atoms, 504 k-points, spin-polarised): 6.1 min on 16 vCPUs (Intel Xeon).", "r²SCAN single point with electric field gradients on a coarser k-mesh as a check (24 atoms, 240 k-points, spin-polarised): 7.3 min on 16 vCPUs (Intel Xeon).", "r²SCAN single point (24 atoms, 360 k-points, spin-polarised): 1.9 min on 16 vCPUs (AMD EPYC).", "Together these used 4.1 vCPU-hours."]}}